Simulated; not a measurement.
{"material": "amorphous Si₆₀N₂₁B₁₁H₈ at 2.279 g/cm³", "nominal_atomic_percent": {"B": 11.0, "H": 8.0, "N": 21.0, "Si": 60.0}, "how_its_cells_were_made": "Learned potentials (NEPs) cooled 6 melts of about 106 atoms (starting temperature 2900 to 3400 K) at 6.4 to 7.4 K/ps, at the stated density. Of several coolings of each, the amorphous one of lowest energy was annealed by the learned potential PET-MAD. The amorphous ones were 5 from NEP89 and 1 from the NEP fitted to PBEsol. VASP, in r²SCAN+rVV10 without spin, then relaxed each glass's atoms at 0 K. Springs hindered gas molecules from forming while it was hot. The density is an input. So fast a quench leaves far more dangling bonds than a real film has, and the composition may really crystallise or unmix.", "caution": "Some of these results are doubtful; see the notes after them.", "cell": "Number 2 of 6. One cell's values scatter about the glass's.", "atoms_in_the_cell": {"B": 11, "H": 9, "N": 22, "Si": 63}, "structure": {"method": "A learned potential's quench, last relaxed in r²SCAN+rVV10 by our DFT code.", "cubic_cell_side_angstrom": 11.713, "positions_angstrom": {"B": [[9.6, 10.99, 5.57], [9.81, 2.5, 1.77], [11.52, 11.47, 7.46], [9.69, 0.58, 3.37], [7.42, 3.01, 6.13], [6.52, 8.23, 5.81], [9.05, 11.09, 8.03], [7.3, 10.3, 6.77], [7.17, 0.92, 7.47], [7.62, 1.97, 2.82], [7.82, 9.06, 4.67]], "H": [[6.2, 7.09, 6.01], [11.29, 9.04, 6.82], [10.27, 2.39, 4.72], [11.55, 8.77, 11.64], [1.32, 10.08, 4.8], [7.86, 8.13, 5.68], [1.54, 6.36, 8.03], [4.34, 5.82, 8.3], [8.34, 8.05, 8.76]], "N": [[3.68, 9.76, 3.74], [8.07, 10.47, 5.46], [10.09, 11.24, 6.94], [0.71, 0.82, 7.0], [10.2, 11.15, 4.22], [6.28, 2.36, 3.36], [0.22, 10.71, 8.7], [8.9, 8.67, 3.81], [9.31, 10.8, 9.39], [6.4, 9.23, 6.88], [9.88, 10.08, 1.51], [7.6, 11.26, 7.78], [6.28, 8.75, 4.35], [6.47, 1.71, 8.42], [8.21, 5.72, 7.58], [10.63, 3.52, 1.1], [11.3, 8.49, 3.43], [5.74, 11.6, 4.42], [10.46, 1.35, 2.42], [8.37, 2.65, 1.78], [7.47, 1.47, 6.17], [8.29, 0.91, 3.53]], "Si": [[1.43, 11.07, 1.39], [0.81, 6.26, 10.88], [8.84, 4.18, 7.07], [4.42, 7.29, 9.33], [2.93, 0.1, 11.51], [7.49, 4.92, 9.08], [7.69, 3.39, 0.3], [0.38, 2.36, 7.9], [2.52, 0.68, 7.02], [1.47, 2.99, 3.56], [5.37, 10.1, 3.64], [7.33, 0.37, 4.86], [9.12, 6.88, 0.4], [4.15, 4.27, 7.68], [3.2, 1.21, 9.3], [7.19, 5.63, 0.71], [5.77, 10.5, 9.97], [5.75, 7.28, 3.33], [0.77, 6.19, 6.75], [4.95, 1.23, 3.53], [9.63, 5.35, 3.66], [5.07, 6.36, 11.55], [6.45, 3.73, 4.5], [10.92, 1.94, 9.93], [4.86, 0.51, 1.19], [9.22, 3.68, 10.14], [1.09, 7.8, 3.01], [0.5, 1.39, 2.1], [3.83, 5.96, 4.0], [3.45, 9.79, 10.57], [10.13, 7.52, 4.33], [0.26, 2.76, 0.17], [10.19, 5.97, 10.22], [4.31, 4.17, 5.36], [3.18, 2.11, 5.0], [10.73, 7.69, 6.61], [4.74, 8.19, 1.31], [3.24, 10.16, 7.07], [2.71, 4.7, 2.31], [6.14, 10.1, 1.38], [5.56, 2.42, 11.69], [11.05, 3.66, 4.61], [7.27, 5.5, 3.16], [0.97, 6.09, 1.47], [6.3, 3.36, 7.84], [5.18, 9.29, 8.12], [9.24, 6.96, 8.26], [10.13, 9.72, 3.18], [8.02, 10.77, 10.63], [2.34, 3.27, 8.82], [2.07, 7.05, 4.98], [2.2, 7.84, 9.86], [1.75, 9.83, 8.76], [3.93, 4.26, 0.3], [2.6, 9.34, 5.07], [1.88, 4.2, 10.87], [11.24, 10.17, 0.39], [8.46, 9.36, 0.69], [11.21, 4.2, 6.82], [10.87, 11.25, 10.01], [2.81, 9.26, 2.28], [5.47, 1.12, 9.71], [10.51, 5.25, 1.55]]}}, "density": {"method": "It's an input.", "g_per_cm3": 2.28}, "pressure": {"method": "The static pressure at that density, in r²SCAN+rVV10 by our DFT code.", "known_error": "It was within 1.5 GPa of VASP's in 19 films. It depends on the quench, and isn't a prediction of a deposited film's stress.", "gpa": -1.3}, "thermal_conductivity": {"method": "Calculated by the harmonic theory of Allen and Feldman, in r²SCAN+rVV10 without spin, by our plane-wave PAW DFT code. That relaxed the cell's atoms again at its volume, to 0.003 eV/Å, and found its force constants by perturbation theory, at 500 eV and the k-point (¼, ¼, ¼). They were interpolated to 4×4×4 wavevectors. The long-ranged forces of the Born charges are left out in this cell, where the filled and empty levels at that k-point, which may be a defect's, lie within 0.5 eV, and the levels there are smeared by 0.05 eV. A mode's diffusivity sums its couplings to the others by the heat flux, and we gave that sum's delta function a Gaussian's standard deviation of 1.3 meV, which is four spacings of the lower half of the modes. The modes have Bose–Einstein statistics, and the structure is frozen at every temperature. Anharmonicity, the long free paths of sound waves, any electrons' heat and a film's interfaces are left out.", "known_error": "It failed its check, and can read far too low. For 17 films of silicon nitride, silicon and carbon at room temperature, it gave a median 0.7 of the measured value, and 0.4 to 1.0 for eight in ten. It told them apart no better than one constant does. Hydrogenated silicon came out at a third of the measured value, and a bulk diamond-like carbon at under a tenth. Three carbon films read 0.8 to 1.5 at room temperature, and 0.4 to 0.9 at 100 K.", "cautions": ["Some of these results are doubtful; see the notes after them."], "at_300_k_w_per_m_k": 0.688, "along_x_y_and_z_at_300_k_w_per_m_k": [0.757, 0.637, 0.669], "by_temperature_w_per_m_k": {"100 K": 0.384, "150 K": 0.521, "200 K": 0.604, "250 K": 0.655, "300 K": 0.688, "400 K": 0.726, "500 K": 0.747, "600 K": 0.759}, "notes_on_the_results": {"cautions": ["In this cell, halving or doubling the Gaussian changes the value at 100 K by 15%."]}}, "notes_on_the_results": {"caution": ["Some or all of this glass's cells have partly unmixed, into domains about as wide as a cell. So the values can depend on the cell's size, and needn't be a uniform glass's."]}, "run_times": ["r²SCAN+rVV10 relaxation, perturbation theory and Allen–Feldman sums in our DFT code (105 atoms): 651 s on 16 vCPUs (AMD EPYC)."]}